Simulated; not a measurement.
{"formula": "Na6LiCd", "space_group": "C2/m", "property": "core-level shift in X-ray photoemission", "of": {"line": "Li 1s", "reference": "lithium, in space group 229"}, "method": {"name": "r²SCAN without spin–orbit coupling, with a core electron lifted to the Fermi level on one atom in a supercell of 48 atoms, and the valence electrons relaxed (ΔSCF). Our own script subtracts the reference crystal's result", "program": "VASP 6.6.1", "known_error": "In our tests on 43 lines of metals it missed the measured shifts by 0.3 eV on average, and Pd's and Pt's in intermetallics were about 0.6 too high."}, "notes": ["A positive shift is a higher binding energy than the reference's. The initial-state part is from the level's depth in the ground state, and the screening part is positive where the hole is screened less well than in the reference. Satellites, vibrations and surfaces are left out.", "The level's depth is from the crystal's own cell, and the screening part from two runs of the supercell with the same settings, with the hole and without. There the hole's atom is a species of its own, and the others may have softer PAW files.", "The reference was calculated at its measured structure."], "values": {"binding_energy_from_the_fermi_level_eV": 55.48, "binding_energy_shift_eV": 0.78, "initial_state_part_eV": 0.78, "screening_part_eV": -0.01, "counted_from": "the Fermi level", "reference_counted_from": "the Fermi level"}, "structure": {"cell": {"a": 20.496, "b": 5.06, "c": 5.056, "beta": 104.1}, "sites": [["Na", "4i", 0.1071, 0, 0.6065], ["Na", "4i", 0.2504, 0, 0.2503], ["Na", "4i", 0.3928, 0, 0.8936], ["Li", "2a", 0, 0, 0], ["Cd", "2d", 0, 0.5, 0.5]], "relaxed_in": "r²SCAN", "starting_structure": "a calculated one from the Alexandria database"}, "ground_state": {"method": "r²SCAN", "program": "our DFT code", "energy_above_hull_meV_per_atom": 61, "magnetic_order": "none"}, "notes_on_the_results": {"notes": ["The remaining notes are on the crystal's structure and ground state.", "The crystal's structure is within 0.1 Å of space group I4/mmm."]}, "run_times": {"this_property": ["VASP, r²SCAN ground state with its core levels, 2 runs: 23 s (1 atom, 22×22×22 k-mesh) and 58 s (8 atoms, 360 k-points) on 16 vCPUs (AMD EPYC).", "VASP, r²SCAN ΔSCF core-level binding energy from a ground state and a core-hole run, 2 runs: 53 s (27 atoms, 4×4×4 k-mesh) and 3.3 min (48 atoms, 18 k-points) on 16 vCPUs.", "Together these used 88 vCPU-minutes.", "Its runs, timed or not, include those on its reference."]}}